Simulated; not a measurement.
{"formula": "Sr3Sc2(SeO3)6", "space_group": "R-3c", "property": "relaxed structure and formation energy", "method": {"name": "r²SCAN", "program": "dft", "known_error": "On oxides and halides in our tests, it missed measured formation enthalpies by 0.07 eV per atom and volumes by 1% on average. Its competing phases and elements may have used any of our builds. Put on one zero, their energies agreed within 0.13 meV per atom in nine of ten, but about one magnetic run in fifty ended in another state."}, "notes": ["A learned potential took the relaxation's first steps, and DFT finished it. No distortion of lower symmetry was looked for, except any that an order of spins or orbitals brings, so the crystal may be unstable against one.", "The hull is built from a list of measured and predicted phases of these elements, in the same method. Most of those were relaxed by a learned potential and then loosely by DFT, which in a few left the potential's cell as it was.", "In our tests the cohesive energies of 22 transition metals missed by 0.4 eV per atom on average, and a compound carries its elements' errors in proportion.", "A label such as Sc1 counts that element's sites, in the structure's order.", "Our list of phases has no other structure of this formula, so none was compared.", "The gap in r²SCAN is typically 20 to 30% too narrow, by our tests."], "structure": {"cell": {"a": 8.906, "c": 40.398}, "sites": [["Sr", "18e", 0.4133, 0, 0.25], ["Sc", "6a", 0, 0, 0.25], ["Sc", "6b", 0, 0, 0], ["Se", "36f", 0.0063, 0.291, 0.8033], ["O", "36f", 0.0464, 0.2063, 0.0313], ["O", "36f", 0.0646, 0.2397, 0.3895], ["O", "36f", 0.102, 0.2198, 0.2188]], "relaxed_in": "r²SCAN", "before_relaxation": {"source": "a guess, made by putting other elements into another crystal's structure, and relaxing or resizing it with learned potentials", "space_group": "R-3c", "cell": {"a": 8.935, "c": 40.43}, "sites": [["Sr", "18e", 0.4135, 0, 0.25], ["Sc", "6a", 0, 0, 0.25], ["Sc", "6b", 0, 0, 0], ["Se", "36f", 0.0053, 0.2901, 0.8033], ["O", "36f", 0.0446, 0.205, 0.0315], ["O", "36f", 0.063, 0.2398, 0.3896], ["O", "36f", 0.1012, 0.219, 0.2188]]}}, "values": {"formation_energy_eV_per_atom": -2.021, "energy_above_hull_meV_per_atom": 0, "cohesive_energy_eV_per_atom": 4.77, "band_gap_eV": 4.46, "gap_is_direct": true, "least_direct_gap_eV": 4.46, "density_g_per_cm3": 4.0, "volume_Å3_per_atom": 15.95, "magnetic_order": "none", "dimensions_of_bonding": 3, "is_polar": false, "nearest_neighbours_Å": {"Se–O": 1.67, "Sc–O": 2.1, "Sr–O": 2.58}, "neighbours": {"Sr": "8 O at 2.58 to 2.69 Å [distorted SrO₈ triangular dodecahedron]", "Sc1 and Sc2": "6 O at 2.10 to 2.11 Å [ScO₆ octahedron, angles 87 to 95°]", "Se": "3 O (1 at 1.67, 1 at 1.72 and 1 at 1.73 Å) [SeO₃ trigonal pyramid]", "O1 and O3": "1 Se at 1.72 to 1.73 Å, 1 Sc at 2.10 to 2.11 Å (Se–O–Sc 121 to 129°) and 1 Sr at 2.64 to 2.65 Å", "O2": "1 Se at 1.67 Å and 2 Sr at 2.58 and 2.69 Å"}, "shortest_distances_of_other_pairs_Å": {"Sr–Sc": 3.68}, "lowest_mixture_of_other_formulas": [{"formula": "SrSc2(SeO3)4", "space_group": "P-1", "share_of_atoms": 0.655, "formation_energy_eV_per_atom": -1.978, "structure_is_by_analogy": true}, {"formula": "SrSeO3", "space_group": "P2_1/m", "share_of_atoms": 0.345, "formation_energy_eV_per_atom": -2.052, "structure_is_from": "the Materials Project"}], "energy_above_that_mixture_meV_per_atom": -17}, "notes_on_the_results": {"notes": ["Through its 8 O, Sr shares edges with 1 Sc and 2 Se, and corners with 4 Sr, 2 Sc and 4 Se. Through its 6 O, Sc1 shares edges with 3 Sr, and corners with 6 Se. Through its 6 O, Sc2 shares corners with 6 Sr and 6 Se. Through its 3 O, Se shares an edge with 1 Sr, and corners with 2 Sr and 2 Sc.", "The formation energy is relative to fcc Sr (ferromagnetic in r²SCAN, unlike the real metal; the moments lower that metal by about 8 meV per Sr atom), hcp Sc (ferromagnetic in r²SCAN, unlike the real metal; the moments lower that metal by about 40 meV per Sc atom), trigonal Se and O₂ molecules.", "The relaxed crystal is itself among the listed phases, one built by analogy with a form of Sr₃Fe₂Se₆O₁₈.", "No moments survive from a start with parallel spins.", "The band gap is direct, at Γ. The valence bands are as high at the zone-boundary point k = (0, 0.5, 1), to within 0.01 eV. Here k is in the reciprocal axes of the conventional cell."]}, "run_times": {"relaxation_and_ground_state": ["The learned potential PET-MAD, first guess at the structure, which DFT may not use (58 atoms): 18 s on 4 vCPUs (AMD EPYC).", "r²SCAN single point, 2 runs (58 atoms): 12 s (49 k-points) and 14 s (16 k-points, spin-polarised) on 16 vCPUs (AMD EPYC).", "r²SCAN relaxation (58 atoms, 16 k-points, 6 steps): 17 s on 16 vCPUs (AMD EPYC).", "r²SCAN single point with band energies, 2 runs (58 atoms, 16 k-points): 17 s (bands at 9 k-points) and 26 s (bands at 21 k-points) on 16 vCPUs (AMD EPYC).", "Together these used 24 vCPU-minutes."]}}